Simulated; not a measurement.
{"formula": "HgCdO2", "space_group": "C2/m", "property": "infrared spectrum", "method": {"name": "r²SCAN, from the harmonic vibrations at Γ and the Born charges", "program": "dft", "known_error": "In our tests of r²SCAN on 200 measured infrared and Raman lines of 41 crystals, half of the frequencies were within 1.6% and nine in ten within 7%, soft ones worst, but no intensity was compared with a measurement."}, "notes": ["The lines are at their harmonic, transverse frequencies. Stability away from Γ wasn't calculated. Intensities are areas, averaged over directions and for a mole of the formula as it's written. A relative one has the largest as 100, and is null where symmetry forbids the line. Brackets give the direction of the field that is absorbed. Only the main shares of the kinetic energy are given. A line with no motion named may still stretch bonds.", "The values leave out spin–orbit coupling.", "The remaining notes are on the crystal's structure and ground state.", "The gap of an oxide of Zn, Cd, In or tetravalent Sn in r²SCAN is often half the real one."], "structure": {"cell": {"a": 6.043, "b": 3.476, "c": 6.297, "beta": 101.27}, "sites": [["Hg", "2a", 0, 0, 0], ["Cd", "2d", 0, 0.5, 0.5], ["O", "4i", 0.129, 0, 0.3139]], "relaxed_in": "r²SCAN", "starting_structure": "a calculated one from the Materials Project"}, "values": {"infrared_active_lines": 6, "strongest_line_cm-1": 595, "its_intensity_km_per_mol": 1075, "total_intensity_km_per_mol": 1778, "highest_polar_longitudinal_frequency_cm-1": 701, "lines": [{"frequency_cm-1": 84, "symmetry": "Bu (⊥ b)", "relative_intensity": 0, "raman_active": false, "kinetic_energy": "Cd 56%, Hg 40%"}, {"frequency_cm-1": 89, "symmetry": "Au (∥ b)", "relative_intensity": 0, "raman_active": false, "kinetic_energy": "Cd 55%, Hg 41%"}, {"frequency_cm-1": 176, "symmetry": "Bu (⊥ b)", "relative_intensity": 7, "raman_active": false, "kinetic_energy": "Cd 67%, Hg 29%"}, {"frequency_cm-1": 204, "symmetry": "Bg", "relative_intensity": null, "raman_active": true, "kinetic_energy": "O 100%", "motion": "turns HgO₂ groups"}, {"frequency_cm-1": 234, "symmetry": "Ag", "relative_intensity": null, "raman_active": true, "kinetic_energy": "O 100%", "motion": "turns HgO₂ groups"}, {"frequency_cm-1": 292, "symmetry": "Au (∥ b)", "relative_intensity": 29, "raman_active": false, "kinetic_energy": "O 87%", "motion": "bends HgO₂ groups"}, {"frequency_cm-1": 298, "symmetry": "Bu (⊥ b)", "relative_intensity": 29, "raman_active": false, "kinetic_energy": "O 87%", "motion": "bends HgO₂ groups"}, {"frequency_cm-1": 595, "symmetry": "Bu (⊥ b)", "relative_intensity": 100, "raman_active": false, "kinetic_energy": "O 87%", "motion": "stretches Hg–O antisymmetrically"}, {"frequency_cm-1": 644, "symmetry": "Ag", "relative_intensity": null, "raman_active": true, "kinetic_energy": "O 100%", "motion": "stretches Hg–O symmetrically"}]}, "ground_state": {"method": "r²SCAN", "program": "dft", "energy_above_hull_meV_per_atom": 0, "magnetic_order": "none"}, "notes_on_the_results": {"notes": ["By symmetry, the optical modes are 2Ag + Bg, seen in Raman spectra alone; and 2Au + 4Bu, seen in infrared spectra alone.", "The Born charges, as means over directions and each element's atoms, are 1.34 for Hg, 2.55 for Cd and −1.94 for O."]}, "run_times": {"this_property": ["r²SCAN DFPT Γ-point phonons, permittivity and Born charges with their ground state (4 atoms, 324 k-points, 400-point k-mesh for the field's response in a reduced basis): 87 s on 16 vCPUs (AMD EPYC)."]}}